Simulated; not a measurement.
{"formula": "HgGa2S4", "space_group": "I-4", "property": "an insulator's band gap by Slater's half-occupation idea, a semilocal stand-in for GW", "method": {"name": "the DFT-1/2 method, starting from the crystal as relaxed in r²SCAN", "program": "VASP 6.6.1; Quantum ESPRESSO 7.5 for the free atoms' tabulated potentials", "run_in": "PBEsol-1/2", "in_general": "Ferreira, Marques and Teles's method (2008) adds to PBEsol the change in an atom's potential on losing half an electron, cut off to give the widest gap. It is self-consistent, without spin–orbit coupling. Against Tran and Blaha's measured gaps (2017), ours average 0.3 eV too wide for 32 semiconductors (at worst 1.0), and too narrow for five wide-gap oxides (0.5), seven wide-gap halides (1.0), and copper(I) oxide and halides (0.9). Quantum ESPRESSO's atomic code gives that change in the potential, and VASP the levels. Our own scripts trim the change, add it to the PAW data, choose the shells and radii, and find the band edges.", "caveats": ["Its base functional and its rule for d shells were kept here partly because the alternatives overshot measured gaps further, and this crystal may have been among those compared."]}, "caution": "Some of these results are doubtful; see the notes after them.", "structure": {"cell": {"a": 5.588, "c": 10.26}, "sites": [["Hg", "2a", 0, 0, 0], ["Ga", "2b", 0, 0, 0.5], ["Ga", "2c", 0, 0.5, 0.25], ["S", "8g", 0.2306, 0.2269, 0.6365]], "relaxed_in": "r²SCAN", "starting_structure": "a measured one from the Crystallography Open Database"}, "values": {"band_gap_in_PBEsol-1/2_in_eV": 2.73, "excess_of_the_least_direct_gap_over_the_band_gap_in_PBEsol-1/2_in_eV": 0}, "notes_on_the_results": {"notes": ["Band gap in PBEsol-1/2, by VASP, on the structure that r²SCAN gave: 2.73 eV, direct, at Γ.", "In plain PBEsol, the valence top's projection on the atoms' orbitals is 81% S p. Half an electron was taken from S 3p.", "The radius was scanned on a coarser k-mesh, where plain PBEsol gives a gap of 1.54 eV. With S 3p's potential cut off at 1.57, 1.83 and 2.14 Å, the gap is 2.52, 2.73 and 2.57 eV, so 1.85 Å was taken, at the peak of a curve through those.", "With the correction, Hg 5d holds 15% of the top on that mesh, short of the quarter from which a shell is corrected. Correcting it too would give 2.92 eV there, in place of 2.73. That threshold is only a convention, and a like crystal may fall on its other side.", "With the correction, the projection is 76% S p and 14% Hg d at the valence top, and 29% S s, 28% Hg s, 21% Ga s and 18% S p at the conduction bottom.", "Band gap in r²SCAN itself, by our DFT code in the ground state: 2.05 eV, direct, at Γ."]}, "run_times": {"this_calculation": ["VASP, PBEsol-1/2 ground state and band-edge search, with the coarser runs that choose the correction (7 atoms, 4×4×4 k-mesh): 92 s on 16 vCPUs (AMD EPYC)."]}}